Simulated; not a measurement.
{"formula": "Rb6MgF8", "space_group": "Fm-3m", "property": "refractive index and optical absorption", "method": {"name": "r²SCAN by independent particles, moved to HSE06's gap, without excitons, local fields, phonons or spin–orbit coupling", "program": "dft", "known_error": "In our tests on 54 crystals with direct gaps over 1.2 eV, it missed the refractive index measured below the gap by 3% on average, while Abbe numbers were about a quarter too high, and absorption near the edge was often only half the measured."}, "notes": ["The onsets rest on HSE06's gap, which is too narrow in such halides, and leave out excitons, which lower a real edge and so take back part of that error. In our tests on five, that gap lay from 1.5 eV under the measured edge of absorption to 0.3 above it.", "The remaining notes are on the crystal's structure and ground state.", "The gap of a halide in r²SCAN is typically 25 to 35% too narrow, by our tests."], "values": {"refractive_index_at_long_wavelengths": 1.4, "electronic_permittivity": 1.95, "refractive_index_at_589_nm": 1.4, "abbe_number": 96, "onset_of_direct_absorption_at_1_per_μm_eV": 6.91, "onset_above_band_gap_eV": 0.12, "onset_of_direct_absorption_at_10_per_μm_eV": 9.24, "direct_absorption_at_589_nm_per_μm": 0, "efficiency_of_an_ideal_solar_cell_0.5_μm_thick_by_direct_absorption_percent": 0.0}, "structure": {"cell": {"a": 10.932}, "sites": [["Rb", "24d", 0, 0.25, 0.25], ["Mg", "4a", 0, 0, 0], ["F", "8c", 0.25, 0.25, 0.25], ["F", "24e", 0.1877, 0, 0]], "relaxed_in": "r²SCAN", "starting_structure": "a calculated one, made by putting other elements into a structure from the Materials Project or the Crystallography Open Database and relaxing it with the learned potential PET-OMat"}, "ground_state": {"method": "r²SCAN", "program": "dft", "energy_above_hull_meV_per_atom": 47, "magnetic_order": "none"}, "notes_on_the_results": {"notes": ["Every transition is moved up by 1.17 eV, which makes the least direct gap 6.86 eV, as in HSE06. The band gap in HSE06 is 6.79 eV, and without phonons nothing is absorbed between the two.", "The transition across r²SCAN's least direct gap, at Γ, is allowed: its Kane energy 2|p|²/m is 1.07 eV, as a mean over polarisations. That is summed over the 3 transitions within about 0.03 eV of the lowest.", "Up to 14 eV, the mean ε₂, smoothed by 0.1 eV, has peaks of 0.19 at 8.1 eV, 1.7 at 12.1 eV and 1.7 at 12.5 eV."]}, "run_times": {"this_property": ["HSE06 single point with band energies (15 atoms, 16 k-points, bands at 2 k-points): 9 s on 16 vCPUs (Intel Xeon).", "r²SCAN single point with independent-particle optics (15 atoms, 4×4×4 k-mesh, 127 bands, k·p interpolation between the k-points): 38 s on 4 vCPUs (Intel Xeon).", "r²SCAN single point with independent-particle optics (15 atoms, 4×4×4 k-mesh, 1 k-point for the optics, 40 empty bands): 13 s on 4 vCPUs (Intel Xeon).", "Together these used 5.8 vCPU-minutes."]}}